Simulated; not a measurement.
{"formula": "Mg2In3Sn3", "space_group": "Pmmm", "property": "orbital make-up of the electronic states", "method": {"name": "r²SCAN, with Löwdin's projections of the states", "program": "our DFT code", "known_error": "In our tests on 61 crystals, our DFT code and VASP agreed within 0.05 eV on a centre and 1 point on a share nine times in ten, but another choice of orbitals often changes a share by 10 to 60% of itself, and typically moves a centre by 0.1 eV, or by 0.3 for an early metal's d and 0.7 for a metal's p."}, "notes": ["Our DFT code projects the states on free atoms' orbitals, made orthogonal by Löwdin's method, and our own script averages over energy, so counts and shares are approximate.", "A shell's centre is the mean energy of the middle 80% of its filled states, over all its element's atoms, and its marks are the means around their 10% and 90% points. Its count includes its share of the bonds, so a formally empty shell has one too.", "Energies are from the Fermi level, and states are counted down to −17 eV. A shell may have gaps between its marks, so its centre is a mean and needn't be a level. Weight in a distant band can pull a mark far out, and the centre too.", "Densities of states are of both spins, and are converged to about 5%, except beside narrow peaks and in dips. Those at the Fermi level are averaged over about 0.1 eV, so beside a steep edge they take in its tail.", "The rest of the states lies in shells that aren't named, such as most elements' outer s, or in no orbital, as between the atoms. Most metals' empty p shells aren't projected on, so their neighbours' counts and shares take in part of that weight.", "These states are calculated without spin–orbit coupling, which would split In 5p and Sn 5p.", "The remaining notes are on the crystal's structure and ground state.", "r²SCAN puts grey tin, the reference for Sn, about 0.1 eV per atom too far below white tin, the metal (against the real difference in Mehl et al., arXiv:2010.07168). So a metal's formation energy can be about 0.1 eV too high for each Sn atom, as our fit to measured intermetallics also finds, with a wide scatter. That changes its energy above the hull only where elemental Sn is a competing phase."], "structure": {"cell": {"a": 4.48, "b": 5.054, "c": 8.83}, "sites": [["Mg", "2q", 0, 0, 0.2495], ["In", "1e", 0, 0.5, 0], ["In", "2t", 0.5, 0.5, 0.2479], ["Sn", "1b", 0.5, 0, 0], ["Sn", "1d", 0.5, 0, 0.5], ["Sn", "1g", 0, 0.5, 0.5]], "relaxed_in": "r²SCAN", "starting_structure": "a calculated one from the Alexandria database"}, "values": {"filled_shells": {"In 5s": {"electrons_per_atom": 1.4, "centre_eV": -4.91, "lower_mark_eV": -8.9, "upper_mark_eV": -1.0}, "In 5p": {"electrons_per_atom": 2.0, "centre_eV": -3.8, "lower_mark_eV": -8.6, "upper_mark_eV": -0.7}, "Sn 5s": {"electrons_per_atom": 1.6, "centre_eV": -6.72, "lower_mark_eV": -9.6, "upper_mark_eV": -1.9}, "Sn 5p": {"electrons_per_atom": 2.7, "centre_eV": -3.02, "lower_mark_eV": -7.1, "upper_mark_eV": -0.6}}, "states_at_the_fermi_level_per_eV_per_atom": 0.41, "mean_states_per_eV_per_atom_in_ranges_from_the_fermi_level": {"−1.5 to 0 eV": 0.42, "−0.3 to 0 eV": 0.42, "0 to 0.3 eV": 0.39, "0 to 1.5 eV": 0.44}, "shares_at_the_fermi_level_percent": {"Sn 5p": 41, "In 5p": 23, "In 5s": 13, "Sn 5s": 8, "the rest": 15}, "states_at_the_fermi_level_per_eV_per_atom_of_its_element": {"In 5s": 0.14, "In 5p": 0.26, "Sn 5s": 0.083, "Sn 5p": 0.45}}, "ground_state": {"method": "r²SCAN", "program": "our DFT code", "energy_above_hull_meV_per_atom": 106, "magnetic_order": "none"}, "notes_on_the_results": {"notes": ["Within 1.5 eV of the Fermi level the density of states, per eV and atom and averaged over about 0.1 eV, is highest (0.49) at +0.65 eV. Within 1.5 eV of the Fermi level it is lowest (0.37) at +0.25 eV."]}, "run_times": {"this_property": ["Our DFT code, r²SCAN single point with density of states (8 atoms, 224 k-points, 1,560-point k-mesh for the density of states): 23 s on 16 vCPUs (AMD EPYC)."]}}